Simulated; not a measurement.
{"formula": "CaAg2SiSe4", "space_group": "I222", "property": "point defect", "of": {"defect": "Eu on Ca's site"}, "method": {"name": "r²SCAN+rVV10 supercell at one k-point, searched from several starting structures in PBEsol, corrected for its size, and set against HSE06's band edges", "program": "VASP 6.6.1, with our DFT code for the band edges and the permittivity, and pydefect 0.10.1 for the correction", "known_error": "Levels of a 4f shell weren't checked against measurement, but in r²SCAN Eu's lay 1.1 and 2.9 eV nearer the valence band, in two crystals, than an empirical model of spectra puts them; formation energies were 0.5 eV off for Schottky and Frenkel pairs, nearly all in halides, and a like calculation of neutral oxygen vacancies was 0.8 eV off."}, "notes": ["Charges from +1 to −1 were calculated, in a supercell of 48 atoms whose images lie 10.4 Å apart. There, at one mean-value k-point, away from Γ, VASP relaxed ten defect structures with PBEsol, and then, with r²SCAN+rVV10, the best at each charge that the defect held. A relaxation stops, often at its first step in the second functional, once it is predicted to gain under 4 meV more in the first or 8 meV in the second, and that gain is counted. One that runs out of steps may have up to 50 meV left. The size correction (after Kumagai and Oba) uses a static permittivity of 11.0 to 18.7 by axis.", "Where Eu has a partly filled d or f shell, its levels are less sure, since r²SCAN misplaces such a shell. Spin–orbit coupling is left out, though it is strong in the f shell of Eu.", "The remaining notes are on the crystal's structure and ground state.", "r²SCAN+rVV10 puts Cu's and Ag's filled d levels too high, so such a compound's gap is typically 0.6 to 1.1 eV too narrow, and can close."], "caution": "Some of these results are doubtful; see the notes after them.", "structure": {"cell": {"a": 7.099, "b": 7.331, "c": 7.322}, "sites": [["Ag", "4g", 0, 0.2983, 0], ["Ca", "2b", 0.5, 0, 0], ["Si", "2c", 0, 0, 0.5], ["Se", "8k", 0.1851, 0.1773, 0.318]], "relaxed_in": "r²SCAN+rVV10", "starting_structure": "a calculated one, made by putting other elements into a structure from the Materials Project or the Crystallography Open Database and relaxing it with the learned potential PET-OMat"}, "values": {"host_band_gap_eV": 0.8, "stable_charges": [0], "transition_levels": [], "formation_energy_with_fermi_level_at_valence_band_top_eV": {"+1": 0.71, "0": 0.0}, "formation_energy_with_fermi_level_in_mid_gap_eV": 0.0, "growth_for_these_energies": {"favours_the_defect": "most", "chemical_potentials_from_elements_at_0_K_eV": {"Eu": -4.52, "Ca": -4.19}, "in_equilibrium_with": ["the phases into which the crystal would decompose, in its place", "solid CaSe from the Materials Project", "solid SiSe₂ (structure by analogy)", "solid Eu₃Si₂Se₇ from our own calculations"]}, "unpaired_electrons": {"0": 7}}, "ground_state": {"method": "r²SCAN+rVV10", "program": "our DFT code", "energy_above_hull_meV_per_atom": 42, "magnetic_order": "none"}, "notes_on_the_results": {"notes": ["Aligned by the mean electrostatic potential, HSE06's valence-band top lies 0.30 eV below r²SCAN+rVV10's, and its conduction-band bottom 0.18 eV above r²SCAN+rVV10's, whose gap is 0.32 eV with the supercell's settings. Unless it is said below, a deep level stays put while those edges move, so its depth changes by that edge's shift.", "The defect is neutral at every Fermi level, with no level in the gap.", "At a charge of 0, with seven unpaired electrons and 99% of the atoms' spin on one Eu, it has 8 Se at 3.07 to 3.46 Å and 2 Si at 3.70 Å, where Ca had 8 Se at 3.02 to 3.48 Å and 2 Si at 3.67 Å.", "These energies put the crystal 42 meV per atom above its competing phases of other formulas, so it is taken as level with them, which narrows the chemical potentials' range or fixes them.", "At a charge of +1, where it isn't stable, the last carriers may be the band's own, which only so small a cell holds near the defect. Each charge's spin was set by Hund's rule. Only the nearest neighbours are listed, so longer bonds may be left out."]}, "run_times": {"this_property": ["Our DFT code, r²SCAN single point, 2 runs (8 atoms): 9 s (4×4×4 k-mesh) and 13 s (192 k-points) on 4 vCPUs (AMD EPYC).", "Our DFT code, r²SCAN single point with band energies, 2 runs (8 atoms, 108 k-points): 13 s (bands at 8 k-points) and 32 s (bands at 102 k-points) on 4 vCPUs (AMD EPYC).", "Our DFT code, HSE06 single point, 2 runs (8 atoms, 96 k-points): 8.1 to 8.9 min each on 16 vCPUs.", "Our DFT code, r²SCAN single point with band energies (8 atoms, 108 k-points, bands at 4 k-points): 13 s on 4 vCPUs (AMD EPYC).", "Our DFT code, r²SCAN DFPT Γ-point phonons, permittivity and Born charges with their ground state (8 atoms, 108 k-points, 500-point k-mesh for the density and further k-points of its own for the field's response): 3.3 min on 4 vCPUs (AMD EPYC 9R45).", "pydefect, finite-size charge corrections, 9 runs: 2 s each on 4 vCPUs, summing to 18 s.", "Its runs, timed or not, include those on the perfect crystal, and any on an element, but not those behind its hull of competing phases."]}}